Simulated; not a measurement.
{"formula": "Ga4As3P", "space_group": "P-43m", "property": "point defect", "of": {"defect": "As vacancy"}, "method": {"name": "HSE06 supercell at one k-point, with the atoms held where r²SCAN left them after a search in PBEsol, and corrected for its size", "program": "VASP 6.6.1, with our DFT code for the band gap and the permittivities, and pydefect 0.10.1 for the correction", "known_error": "Seven anion vacancies' levels were 0.5 eV from measured ones on average."}, "notes": ["The remaining notes are on the crystal's structure and ground state.", "The gap in r²SCAN is typically 20 to 30% too narrow, by our tests."], "caution": "Some of these results are doubtful; see the notes after them.", "structure": {"cell": {"a": 5.611}, "sites": [["Ga", "4e", 0.2457, 0.2457, 0.2457], ["As", "3c", 0, 0.5, 0.5], ["P", "1a", 0, 0, 0]], "relaxed_in": "r²SCAN", "starting_structure": "an ordered model of a disordered alloy, made by putting other elements into a structure from the Materials Project or the Crystallography Open Database and relaxing it with the learned potential PET-OMat"}, "values": {"host_band_gap_eV": 1.67, "stable_charges": [3, 1, -1], "transition_levels": [{"charges": "+3/+1", "above_valence_band_eV": 0.13, "below_conduction_band_eV": 1.54}, {"charges": "+1/-1", "above_valence_band_eV": 0.8, "below_conduction_band_eV": 0.88}]}, "ground_state": {"method": "r²SCAN", "program": "our DFT code", "energy_above_hull_meV_per_atom": 5, "magnetic_order": "none"}, "notes_on_the_results": {"notes": ["Charges from +3 to −3 were calculated, in a supercell of 48 atoms whose images lie 9.7 Å apart. There, at one mean-value k-point, away from Γ, VASP relaxed 19 defect structures with PBEsol, and then, with r²SCAN, the best at each charge that the defect held. A relaxation stops, often at its first step in the second functional, once it is predicted to gain under 4 meV more in the first or 8 meV in the second, and that gain is counted. One that runs out of steps may have up to 50 meV left. The size correction (after Kumagai and Oba) uses a static permittivity of 12.9.", "VASP then ran HSE06 on seven of the defect's structures and on the perfect cell, with the atoms held. Those are the states that were stable in r²SCAN or might become so, and the hybrid hasn't tested any other charge. The valence-band top is the perfect cell's highest level, moved by r²SCAN's step from its k-point to the true top, and the gap of 1.7 eV is HSE06's by our DFT code.", "As the Fermi level rises through the gap, the defect's charge goes from +3 to +1, then −1. (+3/+1) lies 0.13 eV above the valence-band top and 1.54 eV below the conduction-band bottom. It takes more than one electron at once (negative U), and there the charge +2 lies 0.17 eV higher. (+1/−1) lies 0.80 eV above the valence-band top and 0.88 eV below the conduction-band bottom. It takes more than one electron at once (negative U), and there the charge 0 lies 0.26 eV higher.", "Counting from the valence-band top, the study from r²SCAN's energies, in the same gap, has (+3/+1) at 0.01 eV; (+1/−1) at 0.70 eV; (−1/−2) at 1.57 eV; (−2/−3) at 1.57 eV.", "At a charge of +3, its 4 nearest Ga (at first 2.44 Å away) move about 0.5 Å outwards. At a charge of +1, its 4 nearest Ga (at first 2.44 Å away) move by up to 0.4 Å outwards and 0.4 Å inwards. At a charge of −1, its 4 nearest Ga (at first 2.44 Å away) move about 0.35 Å inwards.", "That near the valence-band top, and at so high a charge, (+3/+1) may not lie in the gap at all, given the error of the correction for the cell's size."]}, "run_times": {"this_property": ["Our DFT code, r²SCAN single point (8 atoms, 54 k-points): 6 s on 4 vCPUs (AMD EPYC).", "Our DFT code, HSE06 single point with band energies (8 atoms, 5×5×5 k-mesh, bands at 2 k-points): 35 s on 16 vCPUs (AMD EPYC).", "Our DFT code, r²SCAN single point with band energies (8 atoms, 5×5×5 k-mesh, bands at 4 k-points): 7 s on 4 vCPUs (AMD EPYC).", "Our DFT code, r²SCAN DFPT Γ-point phonons, permittivity and Born charges with their ground state (8 atoms, 128 k-points, 432-point k-mesh for the density and further k-points of its own for the field's response): 66 s on 16 vCPUs (AMD EPYC).", "pydefect, finite-size charge corrections, 28 runs: 2 to 3 s each on 4 vCPUs (AMD EPYC), summing to 64 s.", "Its runs, timed or not, include those on the perfect crystal, and the semilocal search for the defect's structures."]}}